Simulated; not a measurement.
{"formula": "C17H16N2S3", "space_group": "P-1", "property": "refractive index and optical absorption", "method": {"name": "r²SCAN+rVV10 by independent particles, moved to HSE06's gap, without excitons, local fields, phonons or spin–orbit coupling", "program": "dft", "known_error": "In our tests on three crystals of molecules or rare-gas atoms the refractive index was 6 to 9% too high, partly because their relaxed cells are denser than the measured ones."}, "notes": ["Local fields, which are strong in a molecule or a molecular ion, would lower the index most along its bonds, and can halve the birefringence.", "The onsets rest on HSE06's gap, which is too narrow in such crystals, and leave out excitons, which lower a real edge and so take back much of that error, or reverse it. In our two tests, that gap lay 0.3 and 0.4 eV above the measured edge of absorption.", "The remaining notes are on the crystal's structure and ground state.", "In a crystal of molecules, the gap in r²SCAN+rVV10 was typically 35 to 45% narrower than by G₀W₀ in our tests."], "values": {"refractive_index_at_long_wavelengths": 1.87, "electronic_permittivity": 3.5, "refractive_index_at_589_nm": 1.93, "refractive_index_at_589_nm_by_polarisation": {"at 42° from a": 1.82, "at 32° from b": 1.95, "at 38° from c": 2.02}, "birefringence_at_long_wavelengths": 0.172, "birefringence_at_589_nm": 0.197, "abbe_number": 18, "onset_of_direct_absorption_at_1_per_μm_eV": 3.76, "onset_above_band_gap_eV": 0.0, "onset_of_direct_absorption_at_10_per_μm_eV": 3.98, "direct_absorption_at_589_nm_per_μm": 0, "efficiency_of_an_ideal_solar_cell_0.5_μm_thick_by_direct_absorption_percent": 0.4}, "structure": {"cell": {"a": 8.271, "b": 8.947, "c": 11.383, "alpha": 84.48, "beta": 89.52, "gamma": 69.27}, "sites": [["C", "2i", 0.0527, 0.1839, 0.0246], ["C", "2i", 0.0496, 0.5976, 0.8541], ["C", "2i", 0.0712, 0.254, 0.1249], ["C", "2i", 0.0856, 0.7395, 0.0545], ["C", "2i", 0.126, 0.0332, 0.7037], ["C", "2i", 0.1417, 0.1804, 0.6674], ["C", "2i", 0.1885, 0.5201, 0.9322], ["C", "2i", 0.2061, 0.5916, 0.0328], ["C", "2i", 0.2477, 0.9224, 0.7824], ["C", "2i", 0.2733, 0.3894, 0.3866], ["C", "2i", 0.2773, 0.2189, 0.7106], ["C", "2i", 0.2918, 0.6457, 0.4364], ["C", "2i", 0.3282, 0.9117, 0.4255], ["C", "2i", 0.3587, 0.5871, 0.249], ["C", "2i", 0.3796, 0.7298, 0.2621], ["C", "2i", 0.3861, 0.958, 0.8238], ["C", "2i", 0.3998, 0.1064, 0.7881], ["H", "2i", 0.0217, 0.0023, 0.6687], ["H", "2i", 0.0361, 0.5403, 0.7769], ["H", "2i", 0.0489, 0.2657, 0.6042], ["H", "2i", 0.0964, 0.7955, 0.1327], ["H", "2i", 0.1455, 0.0686, 0.0068], ["H", "2i", 0.1802, 0.193, 0.1855], ["H", "2i", 0.139, 0.4135, 0.4111], ["H", "2i", 0.2372, 0.8068, 0.8096], ["H", "2i", 0.2421, 0.0162, 0.3709], ["H", "2i", 0.2816, 0.4038, 0.9162], ["H", "2i", 0.2787, 0.9075, 0.5142], ["H", "2i", 0.2886, 0.3343, 0.6823], ["H", "2i", 0.3029, 0.3214, 0.31], ["H", "2i", 0.3577, 0.3219, 0.4614], ["H", "2i", 0.4565, 0.92, 0.4286], ["H", "2i", 0.4837, 0.8701, 0.8826], ["N", "2i", 0.3029, 0.5382, 0.3566], ["N", "2i", 0.3357, 0.766, 0.3765], ["S", "2i", 0.2326, 0.6338, 0.5769], ["S", "2i", 0.3914, 0.4837, 0.1252], ["S", "2i", 0.4219, 0.8567, 0.1521]], "relaxed_in": "r²SCAN+rVV10", "starting_structure": "a measured one from the Crystallography Open Database"}, "ground_state": {"method": "r²SCAN+rVV10", "program": "dft", "energy_above_hull_meV_per_atom": 187, "magnetic_order": "none"}, "notes_on_the_results": {"notes": ["Every transition is moved up by 0.74 eV, which makes the least direct gap 3.75 eV, as in HSE06. That is also its band gap.", "The transition across r²SCAN+rVV10's least direct gap, at Γ, is weak: its Kane energy 2|p|²/m is 0.54 eV, as a mean over polarisations. The first transition at that point whose mean Kane energy is 1 eV or more lies 1.08 eV higher.", "Some polarisation reaches 1 per μm at 3.75 eV, and at 4.08 eV all of them do, a spread of 0.33 eV. The first polarisation lies at 18° from b and the last at 41° from a, 85° apart.", "Up to 11 eV, the mean ε₂, smoothed by 0.1 eV, has peaks of 4.0 at 5.0 eV, 4.3 at 6.2 eV, 1.8 at 7.3 eV and 2.8 at 10.5 eV."]}, "run_times": {"this_property": ["HSE06 single point with band energies (76 atoms, 8 k-points, bands at 4 k-points): 36 s on 32 vCPUs (Intel Xeon).", "r²SCAN+rVV10 single point with independent-particle optics (76 atoms, 24 k-points, 12-point k-mesh for the optics, 299 bands, k·p interpolation between the k-points): 40 s on 16 vCPUs (AMD EPYC).", "r²SCAN+rVV10 single point with independent-particle optics (76 atoms, 24 k-points, 1 k-point for the optics, 107 empty bands): 52 s on 16 vCPUs (Intel Xeon).", "Together these used 44 vCPU-minutes."]}}